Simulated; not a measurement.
{"formula": "WRhIr2", "space_group": "Ama2", "property": "plasma frequency and Fermi velocity", "method": {"name": "r²SCAN", "program": "The DFT code and BoltzTraP2 26.3.1", "known_error": "In our tests on 28 metals, its plasma frequencies missed the measured ones by 13% in the median and were mostly too high, most of all in the magnets Fe and FeSn, at 1.7 and 2.6 times the measured."}, "notes": ["BoltzTraP2 interpolated the bands from 2031 irreducible k-points. The sums over the Fermi surface are at 300 K, without spin–orbit coupling. The plasma frequency is Drude's, unscreened. All electrons are taken to have one mean free path λ, which isn't calculated. Correlations that make electrons heavier are left out."], "structure": {"cell": {"a": 4.381, "b": 9.522, "c": 5.487}, "sites": [["W", "4b", 0.25, 0.1674, 0], ["Rh", "4b", 0.25, 0.4172, 0.2531], ["Ir", "4b", 0.25, 0.1667, 0.502], ["Ir", "4b", 0.25, 0.4178, 0.7525]], "relaxed_in": "r²SCAN", "starting_structure": "a calculated one from the Open Quantum Materials Database"}, "values": {"plasma_frequency_eV": 4.55, "rms_fermi_velocity_1e5_m_per_s": 4.41, "resistivity_times_mean_free_path_1e-16_ohm_m2": 11.4, "lowest_plasma_frequency_eV": 4.39, "highest_plasma_frequency_eV": 4.7, "resistivity_times_mean_free_path_along_best_axis_1e-16_ohm_m2": 10.9, "resistivity_times_mean_free_path_along_worst_axis_1e-16_ohm_m2": 12.4}, "ground_state": {"method": "r²SCAN", "program": "dft", "energy_above_hull_meV_per_atom": 0, "magnetic_order": "none"}, "notes_on_the_results": {"notes": ["The plasma frequency is 4.70 eV along c, 4.54 along a and 4.39 along b, with a root mean square of 4.55. On their own k-mesh, these sums have 0.58 states per eV and atom at the Fermi level.", "The resistivity times λ is 10.9 × 10⁻¹⁶ Ω m² along c, 10.9 along a and 12.4 along b, with a harmonic mean of 11.4."]}, "run_times": {"this_property": ["r²SCAN single point with band energies (8 atoms, 441 k-points, bands at 125 k-points): 37 s on 4 vCPUs (AMD EPYC).", "r²SCAN single point with band energies, 7 runs (8 atoms, 441 k-points): from 16 s (bands at 301 k-points) to 25 s (bands at 1,015 k-points) on 16 vCPUs (AMD EPYC), summing to 2.3 min.", "BoltzTraP2, band interpolation and Boltzmann transport, 4 runs (8 atoms): from 7 s (9 bands, 301 irreducible k-points) to 25 s (8 bands, 2,031 irreducible k-points) on 4 vCPUs (AMD EPYC), summing to 48 s.", "Together these used 43 vCPU-minutes."]}}